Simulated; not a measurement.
{"formula": "Ag2MgGeS4", "space_group": "I-4", "property": "lattice thermal conductivity", "of": {"temperature_K": 300}, "method": {"name": "the phonons' Boltzmann equation with three-phonon, four-phonon and isotope scattering, and wave-like tunnelling between branches, on forces from r²SCAN", "program": "The DFT code, phono3py 4.13 and FourPhonon 1.3, with our own scripts for the force constants", "known_error": "In our test of r²SCAN near 300 K on 7 crystals with such strongly damped phonons, it was typically a factor of 1.4 from the measured value, and mostly too low."}, "notes": ["The crystal is taken as perfectly ordered, and any mixing of its elements on one kind of site, as in a solid solution, would usually lower the conductivity, and greatly if their masses differ widely.", "The conductivity is a mean over directions, for the perfect lattice as it is at 0 K, whether or not that survives to this temperature.", "The force constants were fitted to the forces in 178 randomly displaced supercells, with Born charges found by perturbation theory with r²SCAN.", "The strongest bonds set the cubic forces' share, which says little of a loosely held atom.", "The carriers' medians are weighted by the heat that each mode carries, and that of the free path needn't be the product of the other two. These medians follow whichever modes still carry the heat, so more scattering can raise them.", "Branches are counted from the lowest at each wavevector.", "The phonons' mesh has 1,210 wavevectors, and a listed mode's share of the heat is that of all its equivalent wavevectors together. The modes nearest Γ also stand for the longer waves that the mesh misses, so their shares, and those of the lowest frequencies, depend on the mesh. The four-phonon rates are sampled at random, so the lifetime and share of a mode that is scattered mostly that way can be far off.", "Tunnelling between branches is in the conductivity, and is left out of the shares of the heat and of the medians.", "The grains' walls are taken to scatter every phonon. The values by axis within one grain have the bulk crystal's tunnelling.", "An element's sites are numbered in the order in which the structure lists them.", "Wavevectors q are in the reciprocal axes of the conventional cell.", "The remaining notes are on the crystal's structure and ground state.", "r²SCAN puts Cu's and Ag's filled d levels too high, so such a compound's gap is typically 0.6 to 1.1 eV too narrow, and can close."], "caution": "Some of these results are doubtful; see the notes after them.", "values": {"conductivity_W_per_m_K": 0.67, "conductivity_by_axis_W_per_m_K": {"a": 0.71, "b": 0.71, "c": 0.6}, "isotopically_pure_conductivity_W_per_m_K": 0.68, "conductivity_in_100_nm_grains_W_per_m_K": 0.59, "conductivity_by_axis_within_one_100_nm_grain_W_per_m_K": {"a": 0.62, "b": 0.62, "c": 0.52}, "frequency_below_which_heat_is_carried_in_100_nm_grains_cm-1": {"50%": 38, "90%": 200}, "percent_of_heat_by_the_lowest_three_branches_in_100_nm_grains": 52, "lattice_thermal_diffusivity_mm2_per_s": 0.4, "isochoric_heat_capacity_MJ_per_m3_K": 1.68, "heat_carriers": {"median_free_path_nm": 6.9, "median_speed_km_per_s": 1.5, "median_lifetime_ps": 4.7, "percent_of_heat_capacity_that_carries_half_the_heat": 0.99}, "frequency_below_which_heat_is_carried_cm-1": {"50%": 33, "90%": 164}, "percent_of_heat_by_frequency_cm-1": {"0 to 50": 71, "50 to 100": 10, "100 to 150": 8, "150 to 200": 3, "200 to 250": 1, "250 to 300": 2, "300 to 350": 2, "over 350": 3}, "percent_of_heat_by_branch": {"1": 24, "2": 23, "3": 11, "4": 6, "5": 11, "6": 4, "7 to 24": 20}, "modes_that_carry_the_most_heat": [{"branch": 2, "at": "q = (1/11, 0, 0)", "equivalent_wavevectors": 4, "frequency_cm-1": 12, "speed_km_per_s": 2.2, "lifetime_ps": 48, "percent_of_heat": 5.8}, {"branch": 1, "at": "q = (1/11, 0, 1/5)", "equivalent_wavevectors": 8, "frequency_cm-1": 12, "speed_km_per_s": 1.5, "lifetime_ps": 44, "percent_of_heat": 4.6}, {"branch": 3, "at": "q = (1/11, 0, 0)", "equivalent_wavevectors": 4, "frequency_cm-1": 22, "speed_km_per_s": 4.0, "lifetime_ps": 7.8, "percent_of_heat": 3.1}, {"branch": 3, "at": "q = (0, 0, 1/5)", "equivalent_wavevectors": 2, "frequency_cm-1": 25, "speed_km_per_s": 3.7, "lifetime_ps": 15, "percent_of_heat": 3.1}, {"branch": 1, "at": "q = (1/11, 0, 0)", "equivalent_wavevectors": 4, "frequency_cm-1": 10, "speed_km_per_s": 2.0, "lifetime_ps": 27, "percent_of_heat": 2.6}, {"branch": 1, "at": "q = (1/11, 1/11, 1/5)", "equivalent_wavevectors": 8, "frequency_cm-1": 16, "speed_km_per_s": 1.7, "lifetime_ps": 18, "percent_of_heat": 2.2}, {"branch": 2, "at": "q = (1/11, 0, 1/5)", "equivalent_wavevectors": 8, "frequency_cm-1": 19, "speed_km_per_s": 2.1, "lifetime_ps": 10, "percent_of_heat": 2.1}, {"branch": 2, "at": "q = (1/11, 1/11, 1/5)", "equivalent_wavevectors": 8, "frequency_cm-1": 17, "speed_km_per_s": 1.7, "lifetime_ps": 17, "percent_of_heat": 2.0}], "heat_capacity_weighted_anharmonic_linewidth_percent_of_frequency": 5.1, "cubic_forces_at_classical_thermal_displacements_percent_of_harmonic": 22, "four_phonon_percent_of_heat_carrying_phonons_scattering": 31, "tunnelling_percent_of_conductivity": 22}, "structure": {"cell": {"a": 5.754, "c": 10.812}, "sites": [["Ag", "2a", 0, 0, 0], ["Ag", "2c", 0, 0.5, 0.25], ["Mg", "2b", 0, 0, 0.5], ["Ge", "2d", 0, 0.5, 0.75], ["S", "8g", 0.217, 0.2689, 0.6314]], "relaxed_in": "r²SCAN", "starting_structure": "a calculated one, made by putting other elements into a structure from the Materials Project or the Crystallography Open Database and relaxing it with the learned potential PET-OMat"}, "ground_state": {"method": "r²SCAN", "program": "dft", "energy_above_hull_meV_per_atom": 3, "magnetic_order": "none"}, "notes_on_the_results": {"notes": ["The conductivity would be 49% higher without four-phonon scattering, and 1% lower in the relaxation-time approximation.", "Our own correction for the longest sound waves, which phono3py's mesh samples poorly, gives 10% of the conductivity.", "Tunnelling isn't calculated again for the mean values without four-phonon scattering, with one isotope of each element and in grains, but is held at 0.15 W/(m K).", "By the fitted force constants, the lowest optical mode at Γ is 31 cm⁻¹, moving the atoms mostly perpendicular to c, with 82% of its kinetic energy on Ag (42% on Ag2 and 40% on Ag1) and 15% on S; and the lowest mode of the waves that double the cell, at q = (1/2, 0, 1/2), is 32 cm⁻¹, with 78% of its kinetic energy on Ag (49% on Ag2 and 29% on Ag1) and 16% on S. Under 40 cm⁻¹ the fit can be off by tens of cm⁻¹, and can hide a weak instability.", "At 300 K its phonons are strongly damped. Heat then also shifts their frequencies, which is left out, and can change the value by a third or more.", "A separate calculation of its harmonic spectrum, by frozen waves, found no imaginary mode at its own wavevectors."]}, "run_times": {"this_property": ["Drawing of randomly displaced supercells: 1 s on 4 vCPUs (AMD EPYC).", "r²SCAN single point, 64 runs: from 7 s to 15 s (both of those: 40 atoms, 9 k-points) on 16 vCPUs (AMD EPYC), summing to 11 min.", "r²SCAN single point, 118 runs: from 12 s (24 atoms, 9 k-points) to 32 s (32 atoms, 12 k-points) on 4 vCPUs (AMD EPYC), summing to 42 min.", "r²SCAN DFPT permittivity and Born charges with their ground state (8 atoms, 75 k-points, further k-points of its own for the field's response): 20 s on 16 vCPUs (AMD EPYC).", "phono3py and FourPhonon, phonon Boltzmann transport with three-phonon scattering and randomly sampled four-phonon processes, after a fit of force constants to given forces (8 atoms, 1,210 three-phonon q-points): 2.4 min on 16 vCPUs (AMD EPYC).", "Together these used 6.4 vCPU-hours."]}}